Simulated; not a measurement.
{"formula": "GdIr2", "space_group": "Fd-3m", "property": "orbital make-up of the electronic states", "method": {"name": "r²SCAN, with Löwdin's projections of the states", "program": "our DFT code", "known_error": "In our tests on 61 crystals, our DFT code and VASP agreed within 0.05 eV on a centre and 1 point on a share nine times in ten, but another choice of orbitals often changes a share by 10 to 60% of itself, and typically moves a centre by 0.1 eV, or by 0.3 for an early metal's d and 0.7 for a metal's p."}, "notes": ["Our DFT code projects the states on free atoms' orbitals, made orthogonal by Löwdin's method, and our own script averages over energy, so counts and shares are approximate.", "A shell's centre is the mean energy of the middle 80% of its filled states, over all its element's atoms, and its marks are the means around their 10% and 90% points. Its count includes its share of the bonds, so a formally empty shell has one too.", "r²SCAN puts Gd's filled 4f states about 3 eV too high, and its empty ones too low.", "Energies are from the Fermi level, and states are counted down to −12 eV, or −17 for Gd 5d. A shell may have gaps between its marks, so its centre is a mean and needn't be a level. Weight in a distant band can pull a mark far out, and the centre too.", "Densities of states are of both spins, and are converged to about 5%, except beside narrow peaks and in dips. Those at the Fermi level are averaged over about 0.1 eV, so beside a steep edge they take in its tail.", "The rest of the states lies in shells that aren't named, such as most elements' outer s, or in no orbital, as between the atoms. Most metals' empty p shells aren't projected on, so their neighbours' counts and shares take in part of that weight.", "The d shell of Gd is wide enough to take in part of the neighbours' states, so its weight in the filled states and at the Fermi level can be too high.", "These states are calculated without spin–orbit coupling, which would split Gd 4f and Ir 5d.", "The remaining notes are on the crystal's structure and ground state.", "r²SCAN can choose the wrong magnetic order in a metal."], "caution": "The crystal's structure or ground state is in some doubt; see the notes after the results.", "structure": {"origin_choice": 2, "cell": {"a": 7.565}, "sites": [["Gd", "8a", 0.125, 0.125, 0.125], ["Ir", "16d", 0.5, 0.5, 0.5]], "relaxed_in": "r²SCAN", "starting_structure": "a measured one from the Crystallography Open Database"}, "values": {"filled_shells": {"Gd 5d": {"electrons_per_atom": 2.2, "centre_eV": -3.03, "lower_mark_eV": -5.6, "upper_mark_eV": -0.8}, "Gd 4f": {"electrons_per_atom": 7.1, "centre_eV": -4.97, "lower_mark_eV": -5.1, "upper_mark_eV": -4.7}, "Ir 5d": {"electrons_per_atom": 7.9, "centre_eV": -2.98, "lower_mark_eV": -5.3, "upper_mark_eV": -0.7}}, "states_at_the_fermi_level_per_eV_per_atom": 0.45, "mean_states_per_eV_per_atom_in_ranges_from_the_fermi_level": {"−1.5 to 0 eV": 1.06, "−0.3 to 0 eV": 0.97, "0 to 0.3 eV": 0.39, "0 to 1.5 eV": 0.67}, "shares_at_the_fermi_level_percent": {"Ir 5d": 70, "Gd 5d": 21, "Gd 4f": 1, "the rest": 8}, "states_at_the_fermi_level_per_eV_per_atom_of_its_element": {"Gd 5d": 0.28, "Gd 4f": 0.016, "Ir 5d": 0.48}}, "ground_state": {"method": "r²SCAN", "program": "our DFT code", "energy_above_hull_meV_per_atom": 0, "magnetic_order": "ferromagnetic"}, "notes_on_the_results": {"notes": ["Within 1.5 eV of the Fermi level the density of states, per eV and atom and averaged over about 0.1 eV, is highest (1.66) at −1.10 eV. It stays above half of that from −1.48 to −0.68 eV. Within 1.5 eV of the Fermi level it is lowest (0.36) at the upper end of that range.", "The remaining notes are on the crystal's structure and ground state.", "Spin–orbit coupling takes the ground state's density of states at the Fermi level from 0.45 to 0.67 per eV per atom. So large a change may come from a sharp peak, and is then unreliable."]}, "run_times": {"this_property": ["Our DFT code, r²SCAN single point with density of states (6 atoms, 8×8×8 k-mesh, 15×15×15 k-mesh for the density of states, spin-polarised): 2.4 min on 4 vCPUs (Intel Xeon)."]}}